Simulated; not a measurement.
{"formula": "La2AgSi", "space_group": "P2_1/m", "property": "relaxed structure and formation energy", "method": {"name": "r²SCAN", "program": "dft", "known_error": "On alloys and other crystals with few anions or none in our tests, it missed measured formation enthalpies by 0.05 eV per atom and volumes by 1.5% on average. Its competing phases and elements may have used any of our builds. Put on one zero, their energies agreed within 0.13 meV per atom in nine of ten, but about one magnetic run in fifty ended in another state."}, "notes": ["A learned potential took the relaxation's first steps, and DFT finished it. No distortion of lower symmetry was looked for, except any that an order of spins or orbitals brings, so the crystal may be unstable against one.", "The hull is built from a list of measured and predicted phases of these elements, in the same method. Most of those were relaxed by a learned potential and then loosely by DFT, which in a few left the potential's cell as it was.", "In our tests the cohesive energies of 22 transition metals missed by 0.4 eV per atom on average, and a compound carries its elements' errors in proportion.", "The states at the Fermi level are averaged over about 0.1 eV.", "A label such as La1 counts that element's sites, in the structure's order.", "The formation energy is relative to double hcp La, fcc Ag and diamond Si.", "r²SCAN can give a metal moments that are too large, or that the real one lacks, and can choose the wrong order."], "caution": "Some of these results are doubtful; see the notes after them.", "structure": {"cell": {"a": 6.343, "b": 4.465, "c": 8.543, "beta": 113.06}, "sites": [["La", "2e", 0.2136, 0.25, 0.4357], ["La", "2e", 0.7194, 0.25, 0.9192], ["Ag", "2e", 0.6535, 0.25, 0.2748], ["Si", "2e", 0.1314, 0.25, 0.7916]], "relaxed_in": "r²SCAN", "before_relaxation": {"source": "a calculated one from the Alexandria database", "space_group": "P2_1/m", "cell": {"a": 6.289, "b": 4.481, "c": 8.459, "beta": 111.8}, "sites": [["La", "2e", 0.2061, 0.25, 0.432], ["La", "2e", 0.7185, 0.25, 0.9202], ["Ag", "2e", 0.6498, 0.25, 0.2778], ["Si", "2e", 0.127, 0.25, 0.7926]]}}, "values": {"formation_energy_eV_per_atom": -0.511, "energy_above_hull_meV_per_atom": 53, "cohesive_energy_eV_per_atom": 4.36, "band_gap_eV": 0.0, "states_at_fermi_level_per_eV_per_atom": 0.6, "unenhanced_sommerfeld_coefficient_mJ_per_K2_per_mol_of_atoms": 1.42, "density_g_per_cm3": 6.17, "volume_Å3_per_atom": 27.83, "magnetic_order": "ferromagnetic", "kind_of_order_is_decided_in_this_method": false, "net_moment_μB_per_formula_unit": 0.87, "dimensions_of_bonding": 3, "is_polar": false, "nearest_neighbours_Å": {"Ag–Si": 2.79, "La–Ag": 3.19, "La–Si": 3.19}, "neighbours": {"La1": "4 Ag (2 at 3.19, 1 at 3.27 and 1 at 3.56 Å), 3 Si (2 at 3.20 and 1 at 3.28 Å) and 7 La at 3.92 to 4.12 Å", "La2": "4 Si (2 at 3.19, 1 at 3.20 and 1 at 3.45 Å), 3 Ag (2 at 3.20 and 1 at 3.22 Å) and 4 La (2 at 3.92 and 2 at 3.96 Å)", "Ag": "2 Si at 2.79 Å (106° apart) and 7 La at 3.19 to 3.56 Å", "Si": "2 Ag at 2.79 Å (106° apart) and 7 La at 3.19 to 3.45 Å"}, "lowest_mixture_of_other_formulas": [{"formula": "La4Si3", "space_group": "I-43d", "share_of_atoms": 0.583, "formation_energy_eV_per_atom": -0.762, "structure_is_by_analogy": true}, {"formula": "LaAg2", "space_group": "Imma", "share_of_atoms": 0.25, "formation_energy_eV_per_atom": -0.3, "structure_is_from": "the Materials Project"}, {"formula": "LaAg", "space_group": "Pnma", "share_of_atoms": 0.167, "formation_energy_eV_per_atom": -0.268, "structure_is_by_analogy": true}], "energy_above_that_mixture_meV_per_atom": 53}, "notes_on_the_results": {"notes": ["Another structure of this formula, one built by analogy with a form of Pm₂AgSi, in space group Fm-3m, lies 41 meV per atom above the crystal.", "The magnetic order is undecided, since the lowest states are too close to rank with confidence."]}, "run_times": {"relaxation_and_ground_state": ["The learned potential PET-MAD, first guess at the structure, which DFT may not use (8 atoms): 23 s on 4 vCPUs (AMD EPYC).", "r²SCAN single point, 4 runs (8 atoms): from 25 s (50 k-points, spin-polarised) to 2.2 min (144 k-points, spin-polarised, light settings) on 4 vCPUs (Intel Xeon), summing to 3.6 min.", "r²SCAN single point, 13 runs (spin-polarised): from 5 s (8 atoms, 168 k-points, light settings) to 72 s (16 atoms, 72 k-points, light settings) on 16 vCPUs, summing to 6.6 min.", "r²SCAN relaxation, 2 runs (spin-polarised): 20 s (8 atoms, 180 k-points, 6 steps) and 2.6 min (16 atoms, 210 k-points, 4 steps) on 16 vCPUs.", "r²SCAN single point with band energies (8 atoms, 420 k-points, bands at 297 k-points, spin-polarised): 23 s on 16 vCPUs (AMD EPYC).", "Together these used 2.9 vCPU-hours."]}}